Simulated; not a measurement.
{"formula": "NaCu6Se4", "space_group": "R-3m", "property": "Bader charges", "method": {"name": "r²SCAN, with Bader's analysis of the density", "program": "our DFT code", "known_error": "In our tests on over 100 crystals, our DFT code's and VASP's mean charges of an element differed by 0.01 e in the median, and by about 0.3 e at most, in perchlorates, where our DFT code's match a calculation with all the electrons."}, "notes": ["Sites are numbered by element in the order of the structure's list, and are given only where an element's atoms differ by 0.05 e or more.", "A Bader charge is not an oxidation state: in a salt it's usually smaller, and in an alloy it also counts how the atoms share the space.", "Our own script averages the atoms' charges, and gives any maximum of the density on a bond between two like atoms of a non-metal or metalloid to those atoms.", "Electrons between the atoms, as in an electride, count as an atom's unless the density has a maximum there."], "values": {"mean_charges_e": {"Na": 0.86, "Cu": 0.41, "Se": -0.83}, "charges_of_unlike_sites_e": {"Se1": -0.76, "Se2": -0.89}, "mean_basin_volumes_Å3": {"Na": 9.3, "Cu": 14.0, "Se": 25.3}}, "structure": {"cell": {"a": 4.032, "c": 41.386}, "sites": [["Na", "3a", 0, 0, 0], ["Cu", "6c", 0, 0, 0.1481], ["Cu", "6c", 0, 0, 0.2736], ["Cu", "6c", 0, 0, 0.4365], ["Se", "6c", 0, 0, 0.2073], ["Se", "6c", 0, 0, 0.3791]], "relaxed_in": "r²SCAN", "starting_structure": "a calculated one from the Materials Cloud three-dimensional crystals database, as copied in the data set Massive Atomic Diversity"}, "ground_state": {"method": "r²SCAN", "program": "our DFT code", "energy_above_hull_meV_per_atom": 43, "magnetic_order": "none"}, "run_times": {"this_property": ["Our DFT code, r²SCAN single point with Bader charges (11 atoms, 432 k-points): 29 s on 4 vCPUs (AMD EPYC)."]}}